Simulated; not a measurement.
{"formula": "FeBe5", "space_group": "F-43m", "property": "surface energy and work function", "of": {"face": "(1 0 0)", "termination": "half a plane of Be, with 2 Be at 0.73 Å beneath it as cut"}, "method": {"name": "r²SCAN on a slab", "program": "dft", "known_error": "In our r²SCAN tests on four faces of Fe and Ni, work functions were 0.25 to 1.0 eV too low, and Fe's mean surface energy matched measurement; other magnets' are untested."}, "notes": ["The slab was started in the crystal's magnetic order, and no other was tried at the face.", "The surface stress is rough: in our test on one face of a metal, it went from 0.8 to 1.9 N/m with the mesh and the thickness.", "The moments are sizes, for each element's outermost atoms, however deep those lie. Each is within a sphere whose radius is about 0.4 of its atom's shortest bond, so a change in that bond at the face changes the value by that alone.", "The cut leaves half of one plane on each side, and a face that ends in a whole plane can have very different values.", "The cut breaks 57.9 Be–Be (2.05 to 2.46 Å) and 34.7 Fe–Be (2.43 to 2.54 Å) bonds per nm², for the two new faces together.", "The slab is bare and stoichiometric. A learned potential (PET-OMat) chose its cut and starting positions, from which r²SCAN relaxed it. A reconstruction may have been missed, and no other thickness was tried.", "The remaining notes are on the crystal's structure and ground state.", "A real form can lie above another if it is made at high pressure or temperature. DFT can also misrank two forms, as r²SCAN puts rutile above anatase, and hcp Co above bcc.", "r²SCAN puts the magnetic metals Cr, Fe and Co too low in energy beside many of their compounds, so one that has been made can seem unstable, most of all where that element is among its competing phases.", "r²SCAN can give a metal moments that are too large, or that the real one lacks, and can choose the wrong order."], "caution": "The crystal's structure or ground state is in some doubt; see the notes after the results.", "values": {"surface_energy_J_per_m2": 2.44, "work_function_eV": 4.87, "tensile_surface_stress_averaged_over_directions_N_per_m": 0.4, "outer_atoms_move_out_from_slab_middle_A": {"Be": -0.47}, "moment_within_spheres_of_topmost_atoms_μB": {"Fe": {"least": 1.92, "greatest": 2.7}}, "their_moment_within_spheres_in_the_crystal_μB": {"Fe": 2.3}}, "structure": {"cell": {"a": 5.871}, "sites": [["Fe", "4a", 0, 0, 0], ["Be", "4c", 0.25, 0.25, 0.25], ["Be", "16e", 0.6256, 0.6256, 0.6256]], "relaxed_in": "r²SCAN", "starting_structure": "a calculated one from the Materials Project", "slab": {"atoms": 96, "thickness_A": 11.7, "surface_cell": {"a": 5.88, "b": 11.76, "gamma": 90.0}}}, "ground_state": {"method": "r²SCAN", "program": "dft", "energy_above_hull_meV_per_atom": 77, "magnetic_order": "antiferromagnetic"}, "notes_on_the_results": {"notes": ["Another cut of this face gives 2.45 J/m², as the mean of its two sides.", "The remaining notes are on the crystal's structure and ground state.", "Another structure of this formula, one from Alexandria in space group Cmmm, lies 29 meV per atom below the crystal.", "In its magnetic order, a distortion strains the crystal by up to 0.3% and shifts atoms by up to 0.02 Å, which is averaged out in the structure that is given."]}, "run_times": {"this_property": ["The learned potential PET-OMat, first guess at the structure, which DFT may not use (24 atoms): 10 s on 4 vCPUs (Intel Xeon).", "The learned potential PET-OMat, screening and relaxations of candidate slabs, 4 runs: from 40 s (at most 96 atoms, 1 face) to 3.4 min (at most 96 atoms, 4 faces) on 16 vCPUs (AMD EPYC), summing to 7.1 min.", "r²SCAN relaxation in a fixed cell, 5 runs (spin-polarised, cell with vacuum): from 2.1 min (48 atoms, 49 k-points, 4 steps) to 7.0 min (96 atoms, 28 k-points, 6 steps) on 16 vCPUs (Intel Xeon), summing to 23 min.", "r²SCAN single point, 9 runs (spin-polarised): from 51 s (24 atoms, 1,024 k-points) to 8.0 min (48 atoms, 600 k-points) on 16 vCPUs (Intel Xeon), summing to 34 min.", "Together these used 17 vCPU-hours.", "These runs were for 5 cuts of its faces together."]}}